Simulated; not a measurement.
{"formula": "Rh2HfIn", "space_group": "Fm-3m", "property": "magnetic moments under pressure", "method": {"name": "r²SCAN, from cells of slightly less and more volume with the shape and atoms relaxed, at 0 K", "program": "dft", "known_error": "In our tests of r²SCAN on three strongly magnetic metals, the net moment's fall with pressure was within 12% of the measured one in two of them, but three times too small in YFe₂, and in 29 crystals whose d ln m/d ln V was 1 or more, another meta-GGA found no magnetic order in half, and typically differed by a factor of two in the rest."}, "notes": ["The values leave out spin–orbit coupling."], "caution": "Some of these results are doubtful; see the notes after them.", "values": {"log_moment_slope_with_log_volume": 6.1, "hydrostatic_bulk_modulus_GPa": 188}, "structure": {"cell": {"a": 6.439}, "sites": [["Rh", "8c", 0.25, 0.25, 0.25], ["Hf", "4a", 0, 0, 0], ["In", "4b", 0.5, 0.5, 0.5]], "relaxed_in": "r²SCAN", "starting_structure": "a calculated one from the Materials Project"}, "ground_state": {"method": "r²SCAN", "program": "dft", "energy_above_hull_meV_per_atom": 23, "magnetic_order": "ferromagnetic", "kind_of_order_is_decided_in_this_method": false}, "notes_on_the_results": {"notes": ["With 2% less and more volume (steps of 0.02 in ln V), and the shape and atoms relaxed, in the same magnetic order, the pressure changes by +3.93 and −3.58 GPa, which is a bulk modulus of 188 GPa.", "The integral of the spin density's size, which is 0.13 μB per atom, changes by −12.45% when squeezed and by +11.97% when stretched, so d ln m/d ln V is 6.10. The net moment changes by −0.055 and +0.052 μB per formula unit.", "Its elastic constants didn't settle whether the structure is mechanically stable, and these results are for it with its symmetry kept.", "The remaining notes are on the crystal's structure and ground state.", "The crystal lies 23 meV per atom above another structure of this formula, one from OQMD in space group I4/mmm.", "The magnetic order is undecided, since the lowest states are too close to rank with confidence. DFT often gives a metal weak moments that the real one lacks, so this one's may not be real."]}, "run_times": {"this_property": ["r²SCAN relaxation in a fixed cell, 3 runs (4 atoms, 15×15×15 k-mesh, spin-polarised, 1 step): 8 to 12 s each on 16 vCPUs (Intel Xeon), summing to 29 s."]}}